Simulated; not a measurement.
{"fragment": "HCOOH", "formula": "CH2O2", "covered_by": "CH2CHCH2*, 3 in the cell, or 2.7 a nm²", "face": "Mo(110)", "about": "Part of a network of reactions for the thermal atomic layer deposition of Mo on itself. The slab was cut from the crystal at rev-vdW-DF2's lattice (a = 3.149 Å), and is 6.7 Å thick, with its lowest 50% of atoms held. In rev-vdW-DF2's tests of this slab with Cl, CO and an adatom, a finer k-mesh than the energies' moved an energy of adsorption by up to 0.03 eV (1.5%), a wider cell (where the site was the same) by 0.02 eV (0.8%), and more held layers by 0.02 eV (0.9%), where the percentages are of those energies' mean size. ", "method": "Plane-wave PAW DFT in our DFT code. rev-vdW-DF2 made the structures and vibrations, from starts that learned potentials proposed, and r²SCAN+rVV10, optB88-vdW and RPBE are single points on those structures. optB88-vdW is close kin to rev-vdW-DF2, so their agreement shows little. RPBE has no dispersion, so it binds large fragments too weakly, to the slab and to each other. A star marks what is adsorbed. Energies are electronic, with no zero-point energy unless they say so. PET-MAD ran with D3 dispersion. The slab is Mo64, with its lowest 32 atoms held, in a cell of 1.12 nm² by 22.5 Å, with a dipole correction. Its k-mesh is 2×2 shifted for structures and 3×3 for energies, which are extrapolated from a Gaussian smearing of 0.2 eV. Each energy had a search for lower electronic states. rev-vdW-DF2's also tested for a magnet, and the other methods have spin only where it found one. In a bond or a structure the slab's atoms are marked (s) and the layer's (l), and z is from the slab's highest atom under the layer alone. Atoms count as bonded within 1.22 times the sum of their covalent radii plus 0.1 Å, and hollows of different stacking aren't told apart. Wavenumbers are with the slab held still, so by the reduced mass the stretch of a bond to one of its atoms is too low, by up to about half where that atom is much the lighter. The layer is held still too, so the stretch of a heavy atom's bond to one of its light atoms can be several times too low. The layer's copies are spectators, and whatever the equation names is added to them. Every structure has that same count, which stay whole on the slab but are arranged anew, and its energy is taken against the layer alone, as its own search arranged it, which needn't be the lowest way. What is added can squeeze the spectators into the rest of a small cell, which can cost more than on a wide face at this coverage. Only a metal atom that is added, bare or in a complex, may bond to spectators, and not if one of its ligands is their like. Any other bond to one counts as another species, and so as another step. Whether such a layer would form, or last at a process's temperature, isn't tested here.", "the_layer_alone_in_rev-vdW-DF2": {"copies_by_their_bonds": {"C to 1 Mo; C to 2 Mo; C to 3 Mo; H to 1 Mo (×2)": 2, "C to 1 Mo; C to 3 Mo (×2); H to 1 Mo (×2)": 1}}, "known_errors": ["Against 9 binding energies of H, O and small molecules on Ru, Rh and Ir, derived from measurements, the mean absolute error was 0.33 eV (29% of the mean size) in rev-vdW-DF2, 0.49 (43%) in r²SCAN+rVV10, 0.33 (29%) in optB88-vdW and 0.29 (25%) in RPBE. In rev-vdW-DF2, all of them were too strong. RPBE's error is mostly that of NH₃ and two alkanes, which it binds too weakly or not at all. In rev-vdW-DF2, 7 differences between them of over 0.2 eV (0.61 on average) were 25% off, and 100% had the right sign. So rev-vdW-DF2 missed our pass mark (0.2 eV and 25%, with differences under 50% off and 85% right in sign). Trends between faces are barely tested. No measured case had a halogen, a precursor or a large ligand, or was on Mo or a compound.", "That check is of clean faces. Among spectators only two values were checked, water's binding among O on Ru and CO's barrier to burning among O on Rh (with 0.44 of a layer, against the measured 0.5), and the mean absolute error was 0.18 eV (20% of the mean size) in rev-vdW-DF2, 0.33 (37%) in r²SCAN+rVV10, 0.18 (21%) in optB88-vdW and 0.27 (30%) in RPBE. These are too few for a pass.", "A lower arrangement may exist. A fragment that is no step's reactant has seldom had such a start.", "Of 161 random states and tops on covered faces, a search twice as long from another seed found one lower by over 0.1 eV for 29 (18%), by 1.12 eV at most, and only a higher one for 25. It found one for 1 of the 2 that had none.", "In 14 random cases with no spin in the narrower cells, VASP's r²SCAN+rVV10 gave the saddles' heights over their two ends within 0.008 eV of this program's on average (1.0% of their mean size), and 0.04 eV at worst."], "search": "The learned potential PET-MAD relaxed 72 starts, and then 32 changes to the lowest. Another learned potential relaxed the lowest again. DFT relaxed 6 of the proposed structures. The given state is from one that was taken from the path of a step.", "reaction": "HCOOH(g) → HCOOH*", "its_energy_eV": {"covered": {"rev-vdW-DF2": -1.51, "r²SCAN+rVV10": -1.74, "optB88-vdW": -1.59, "RPBE": -0.34, "range": "1.40 eV, 108% of their mean size (0.23 eV without RPBE)", "signs": "agree"}, "clean": {"rev-vdW-DF2": -1.69, "r²SCAN+rVV10": -1.93, "optB88-vdW": -1.72, "RPBE": -0.67}}, "rise_from_the_clean_face_eV": {"rev-vdW-DF2": 0.18, "r²SCAN+rVV10": 0.19, "optB88-vdW": 0.14, "RPBE": 0.34, "range": "0.20 eV, 94% of their mean size (0.05 eV without RPBE)", "signs": "agree"}, "in_rev-vdW-DF2": {"bonded": "O to 2 Mo; C to 1 Mo; O to 1 Mo", "bonded_on_the_clean_face": "O to 2 Mo; C to 1 Mo; O to 1 Mo", "bonds_to_the_slab_Å": {"O1–Mo(s)": [2.16, 2.23], "C2–Mo(s)": [2.21], "O4–Mo(s)": [2.27]}, "own_bonds_Å": {"O1–C2": 1.4, "C2–H3": 1.11, "C2–O4": 1.49, "O4–H5": 0.98}, "bader_charge_e": -1.05, "bader_charges_e": {"O1": -1.11, "C2": 0.58, "H3": 0.0, "O4": -1.06, "H5": 0.54}, "work_function_eV": {"the_layer_alone": 3.64, "with_it": 3.5}, "wavenumbers_cm-1": "151 165 255 294 366 451 472 523 752 917 1103 1187 1265 2839 3485", "to_the_nearest_spectators_Å": ["H3–H(l) 2.02", "O1–H(l) 2.51", "O1–H(l) 2.52"], "structure_Å": "O1 0.00 0.00 1.59; C2 -0.04 1.39 1.81; H3 0.53 1.61 2.73; O4 -1.45 1.80 2.10; H5 -1.90 1.06 2.57; Mo(s) -1.24 -0.38 -0.14; Mo(s) 1.49 -0.43 -0.01; Mo(s) 0.57 2.24 -0.13; Mo(s) -2.16 2.24 -0.01; H(l) 1.23 3.48 2.41; H(l) -1.74 -1.63 2.37; H(l) 2.39 0.32 2.33"}, "run_times": ["a search for a fragment's layers with the learned potential PET-MAD (128 atoms): 2,305 s on 16 vCPUs (AMD EPYC).", "anneals by molecular dynamics, and relaxations with a learned potential, and not DFT (88 atoms): 115 s on one shared H100.", "relaxations with a learned potential, and not DFT, 2 runs (88 to 93 atoms): 1 to 2 s each on one shared H100.", "rev-vdW-DF2 relaxation of a slab in our DFT code, 10 runs (88 to 93 atoms): 65 to 366 s each on 16 vCPUs (AMD EPYC, Intel Xeon).", "rev-vdW-DF2 single point on a slab in our DFT code, with a search for lower electronic states, 4 runs (88 to 93 atoms): 32 to 325 s each on 16 vCPUs (AMD EPYC).", "a search for a fragment's poses with the learned potential PET-MAD (69 atoms): 295 s on 16 vCPUs (AMD EPYC).", "a search for a fragment's poses among spectators with the learned potential PET-MAD (93 atoms): 305 s on 16 vCPUs (AMD EPYC).", "r²SCAN+rVV10 single point on a slab in our DFT code, with a search for lower electronic states, 2 runs (88 to 93 atoms): 117 to 337 s each on 16 vCPUs (AMD EPYC, Intel Xeon).", "optB88-vdW single point on a slab in our DFT code, with a search for lower electronic states, 2 runs (88 to 93 atoms): 44 to 71 s each on 16 vCPUs (AMD EPYC, Intel Xeon).", "RPBE single point on a slab in our DFT code, with a search for lower electronic states, 2 runs (88 to 93 atoms): 41 to 68 s each on 16 vCPUs (AMD EPYC).", "rev-vdW-DF2 force constants of an adsorbate by finite differences in our DFT code (93 atoms): 439 s on 16 vCPUs (AMD EPYC)."]}